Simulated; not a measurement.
{"formula": "La2Zn2In3", "space_group": "Cmcm", "property": "optical response and colour of a metal", "method": {"name": "r²SCAN", "program": "dft", "known_error": "In our tests on 21 metals, its reflectance near 633 nm missed the measured one by 4 percentage points in the median, but by 19 to 28 in copper, TiN and AuAl₂, and in an earlier test by 38 in VN."}, "notes": ["The spectrum is that of independent particles, without local fields or spin–orbit coupling. The free electrons' damping isn't calculated, but taken as 0.1 eV. The transitions between bands are smeared by 0.1 eV, and their lifetimes, which would smooth peaks and dips, are left out.", "A reflectance is a flat surface's at normal incidence, and the colour is that of its mirror reflection in daylight. They and ε are means over polarisations. The film is free-standing and has that mean ε, and the sunlight is AM1.5G. The sphere is far smaller than the wavelength, and a value for a range is a mean over photon energy.", "r²SCAN misplaces the f levels of La, so the transitions from or to them are unreliable.", "The lowest plasmon is taken as the first energy at which ε₁ rises through zero with an ε₂ under 2, or under 5 if that zero is sharp. The strongest peak of energy loss can lie far higher. Over 8 eV ε₁ often grazes zero, so the plasmon can be many eV wide, and another zero could have counted. Its energy hasn't been tested against measurement."], "values": {"unscreened_plasma_energy_of_free_electrons_eV": 2.45, "least_unscreened_plasma_energy_over_polarisations_eV": 1.77, "polarisation_of_plasmon_and_onset": "along a", "lowest_plasmon_eV": 11.87, "interband_onset_eV": null, "reflectance_percent": {"450 nm": 58, "550 nm": 59, "633 nm": 60, "650 nm": 59}, "permittivity_at_633_nm": {"ε1": -0.66, "ε2": 27}, "interband_ε2": {"0.5 eV": 36, "0.75 eV": 29, "1 eV": 40, "1.25 eV": 32, "1.5 eV": 31, "2 eV": 26, "3 eV": 11, "5 eV": 7.4}, "plasmonic_quality_−ε1/ε2_at_633_nm": 0.02, "colour_CIELAB": {"L*": 81, "a*": 0, "b*": 1, "C*": 2}, "sunlight_absorbed_by_an_opaque_piece_percent": 42, "daylight_through_a_10_nm_film_percent": 19, "width_of_hyperbolic_range_eV": 0.0, "absorption_of_a_small_sphere_in_water_um2_per_um3": {"400 to 700 nm": 15, "700 to 1350 nm": 3.9}, "mean_interband_ε2_from_800_to_2500_nm": 33}, "structure": {"cell": {"a": 4.731, "b": 20.42, "c": 7.435}, "sites": [["La", "4c", 0, 0.048, 0.25], ["La", "4c", 0, 0.836, 0.25], ["Zn", "8f", 0, 0.3151, 0.5703], ["In", "4c", 0, 0.2218, 0.25], ["In", "8f", 0, 0.4356, 0.0641]], "relaxed_in": "r²SCAN", "starting_structure": "a calculated one from the Alexandria database"}, "ground_state": {"method": "r²SCAN", "program": "dft", "energy_above_hull_meV_per_atom": 44, "magnetic_order": "none"}, "notes_on_the_results": {"notes": ["The free electrons' plasma energy is 2.45 eV (3.3 along a, 1.8 along b and 2.0 along c). The plasmon is given for light polarised along a, where the crystal conducts best. That polarisation's ε₁ first rises through zero at 0.66 eV, but with an ε₂ of 24 that is too damped to count as a plasmon. The lowest zero that is sharp, or has little loss, is the plasmon at 11.87 eV.", "Up to 8 eV, the mean ε₂ of the transitions between bands has a local peak of 40 at 1.0 eV. For light polarised along a, the ε₂ of the transitions between bands is already over 1 at 0.3 eV, the lowest energy that is looked at, so no onset is given. A clear window, in which it stays under 1 just above the plasmon, is looked for only where the plasmon lies under 5 eV.", "At 633 nm, by axis, ε is 3.8 + 25i along a, −9.2 + 23i along b and 3.4 + 32i along c. Depending on the polarisation, it reflects 55% along a, 64% along b and 59% along c, a contrast of 10 points by the unrounded values.", "The absorption of a small sphere of it in water has no strong, clear peak between 0.5 and 5 eV, but rises to 72 μm² per μm³ by 5 eV. The sphere's plasmon needs ε₁ near −3.5 and a small ε₂.", "From 1.53 eV to 2.28 eV, ε₁ is negative for one polarisation and positive for another, and that is the widest of several such stretches. But to count as hyperbolic it has to be larger in size than ε₂ in both, and no such range is 0.05 eV wide. Within that stretch it comes nearest at 1.78 eV, where ε is 5.9 + 26i along a, −8.1 + 31i along b and 7.5 + 29i along c."]}, "run_times": {"this_property": ["r²SCAN single point with independent-particle optics (14 atoms, 162 k-points, 233 bands, k·p interpolation between the k-points): 6.3 min on 4 vCPUs (Intel Xeon)."]}}